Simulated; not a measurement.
{"formula": "Y2Hf4Al3N3", "space_group": "C2/c", "property": "Bader charges", "method": {"name": "r²SCAN, with Bader's analysis of the density", "program": "our DFT code", "known_error": "In our tests on over 100 crystals, our DFT code's and VASP's mean charges of an element differed by 0.01 e in the median, and by about 0.3 e at most, in perchlorates, where our DFT code's match a calculation with all the electrons."}, "notes": ["A Bader charge is not an oxidation state: in a salt it's usually smaller, and in an alloy it also counts how the atoms share the space.", "Our own script averages the atoms' charges, and gives any maximum of the density on a bond between two like atoms of a non-metal or metalloid to those atoms.", "Electrons between the atoms, as in an electride, count as an atom's unless the density has a maximum there.", "The values leave out spin–orbit coupling."], "caution": "The crystal's structure or ground state is in some doubt; see the notes after the results.", "structure": {"cell": {"a": 9.845, "b": 5.683, "c": 14.728, "beta": 103.06}, "sites": [["Y", "8f", 0.0448, 0.082, 0.8899], ["Hf", "8f", 0.1099, 0.408, 0.0814], ["Hf", "8f", 0.2274, 0.4195, 0.4187], ["Al", "4e", 0, 0.432, 0.25], ["Al", "8f", 0.2424, 0.1571, 0.2509], ["N", "4c", 0.25, 0.25, 0], ["N", "8f", 0.0855, 0.2565, 0.4999]], "relaxed_in": "r²SCAN", "starting_structure": "a calculated one from the Open Quantum Materials Database"}, "values": {"mean_charges_e": {"Y": 1.61, "Hf": 1.42, "Al": -1.01, "N": -1.96}, "mean_basin_volumes_Å3": {"Y": 15.6, "Hf": 14.8, "Al": 23.9, "N": 12.8}}, "ground_state": {"method": "r²SCAN", "program": "our DFT code", "energy_above_hull_meV_per_atom": 24, "magnetic_order": "ferromagnetic", "kind_of_order_is_decided_in_this_method": false}, "notes_on_the_results": {"notes": ["The remaining notes are on the crystal's structure and ground state.", "The magnetic order is undecided, since no order with opposed spins was tried. DFT often gives a metal weak moments that the real one lacks, so this one's may not be real."]}, "run_times": {"this_property": ["Our DFT code, r²SCAN single point with Bader charges (24 atoms, 243 k-points, spin-polarised): 1.9 min on 16 vCPUs (AMD EPYC)."]}}